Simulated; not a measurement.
{"formula": "Cs2Mg2SnTe4", "space_group": "C2/m", "property": "Bader charges", "method": {"name": "r²SCAN+rVV10, with Bader's analysis of the density", "program": "our DFT code", "known_error": "In our tests on over 100 crystals, our DFT code's and VASP's mean charges of an element differed by 0.01 e in the median, and by about 0.3 e at most, in perchlorates, where our DFT code's match a calculation with all the electrons."}, "notes": ["Sites are numbered by element in the order of the structure's list, and are given only where an element's atoms differ by 0.05 e or more.", "A Bader charge is not an oxidation state: in a salt it's usually smaller, and in an alloy it also counts how the atoms share the space.", "Our own script averages the atoms' charges, and gives any maximum of the density on a bond between two like atoms of a non-metal or metalloid to those atoms.", "The values leave out spin–orbit coupling.", "The remaining notes are on the crystal's structure and ground state.", "The gap in r²SCAN+rVV10 is typically 20 to 30% too narrow, by our tests."], "structure": {"cell": {"a": 17.192, "b": 4.647, "c": 8.923, "beta": 108.39}, "sites": [["Cs", "4i", 0.1273, 0, 0.5418], ["Mg", "4i", 0.3293, 0, 0.0217], ["Sn", "2a", 0, 0, 0], ["Te", "4i", 0.2029, 0, 0.1698], ["Te", "4i", 0.4819, 0, 0.2369]], "relaxed_in": "r²SCAN+rVV10", "starting_structure": "a calculated one from the Alexandria database"}, "values": {"mean_charges_e": {"Cs": 0.77, "Mg": 1.6, "Sn": 0.73, "Te": -1.36}, "charges_of_unlike_sites_e": {"Te1": -1.51, "Te2": -1.22}, "mean_basin_volumes_Å3": {"Cs": 40.3, "Mg": 7.4, "Sn": 26.6, "Te": 53.4}}, "ground_state": {"method": "r²SCAN+rVV10", "program": "our DFT code", "energy_above_hull_meV_per_atom": 34, "magnetic_order": "none"}, "run_times": {"this_property": ["Our DFT code, r²SCAN+rVV10 single point with Bader charges (9 atoms, 135 k-points): 7 s on 16 vCPUs (AMD EPYC)."]}}